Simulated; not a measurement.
{"fragment": "BHCl2", "formula": "BHCl2", "face": "Rh(211)", "about": "Part of a network of reactions for the thermal atomic layer deposition of Rh on itself. The slab was cut from the crystal at rev-vdW-DF2's lattice (a = 3.811 Å), and is 8.4 Å thick, with its lowest 50% of atoms held. It has (111) terraces three atoms wide, between (100) steps. In rev-vdW-DF2's tests of this slab with Cl, CO and an adatom, a finer k-mesh than the energies' moved an energy of adsorption by up to 0.02 eV (1.3%), a wider cell (where the site was the same) by 0.006 eV (0.4%), and more held layers by 0.03 eV (1.7%), where the percentages are of those energies' mean size. The clean slab has no moment in rev-vdW-DF2, but r²SCAN+rVV10 has a magnetic state that is 2 meV an atom lower, which isn't used.", "method": "Plane-wave PAW DFT. rev-vdW-DF2 made the structures and vibrations, from starts that learned potentials proposed, and r²SCAN+rVV10, optB88-vdW and RPBE are single points on those structures. optB88-vdW is close kin to rev-vdW-DF2, so their agreement shows little, and RPBE has no dispersion, so it binds large fragments too weakly. A star marks what is adsorbed. Each fragment is alone in its cell on a clean face, where a film that grows is crowded and rough. Energies are electronic, with no zero-point energy unless they say so. The slab is Rh72, with its lowest 36 atoms held, in a cell of 1.07 nm² by 25 Å, with a dipole correction. Its k-mesh is 2×2 shifted for structures and 3×3 for energies, which are extrapolated from a Gaussian smearing of 0.2 eV. Each energy had a search for lower electronic states. rev-vdW-DF2's also tested for a magnet, and the other methods have spin only where it found one. Free molecules and solids were relaxed in rev-vdW-DF2 too, in cells and meshes of their own, and each method has one cutoff for them and the slab. Atoms count as bonded within 1.22 times the sum of their covalent radii plus 0.1 Å, and hollows of different stacking aren't told apart. Wavenumbers are with the slab held still, so by the reduced mass the stretch of a bond to one of its atoms is too low, by up to about half where that atom is much the lighter.", "search": "The learned potential PET-MAD relaxed 112 starts, which were made by docking it at random sites. It then tried 64 changes to the lowest. Another learned potential relaxed 144 more starts. DFT relaxed 5 of the proposed structures.", "known_errors": ["Against 9 binding energies of H, O and small molecules on Ru, Rh and Ir, derived from measurements, the mean absolute error was 0.33 eV (29% of the mean size) in rev-vdW-DF2, 0.49 (43%) in r²SCAN+rVV10, 0.33 (29%) in optB88-vdW and 0.29 (25%) in RPBE. In rev-vdW-DF2, all of them were too strong. RPBE's error is mostly that of NH₃ and two alkanes, which it binds too weakly or not at all. In rev-vdW-DF2, 7 differences between them of over 0.2 eV (0.61 on average) were 25% off, and 100% had the right sign. So rev-vdW-DF2 missed our pass mark (0.2 eV and 25%, with differences under 50% off and 85% right in sign). Trends between faces are barely tested. No measured case had a halogen, a precursor or a large ligand, or was on Mo or a compound.", "A random 75 early fragments were searched again, about three times as hard and from another seed. In rev-vdW-DF2 that found a state over 0.1 eV lower (3% of a mean formation energy) in 6 of them, by at most 0.8 eV. The larger ones among them had had about 50 to 65 starts on PET-MAD, where later ones have 112."], "first_starts_that_became_something_else_on_PET-MAD": {"BCl* + Cl* + H*": 25, "BCl2* + H*": 9}, "adsorption_energy_eV": {"reaction": "BHCl2(g) → BHCl2*", "rev-vdW-DF2": -2.07, "r²SCAN+rVV10": -2.43, "optB88-vdW": -1.96, "RPBE": -1.1, "range": "1.33 eV, 70% of their mean size (0.47 eV without RPBE)", "signs": "agree"}, "formation_energy_eV": {"reaction": "2 HCl(g) + BH3(g) → BHCl2* + 2 H2(g)", "rev-vdW-DF2": -3.85, "r²SCAN+rVV10": -4.21, "optB88-vdW": -3.75, "RPBE": -2.72, "range": "1.49 eV, 41% of their mean size (0.46 eV without RPBE)", "signs": "agree"}, "desorption": {"about": "Whole, by detailed balance with an ideal gas, assuming that every collision sticks with no barrier, on 15 sites a nm². It may react sooner. The adsorbate's atoms vibrate harmonically on a rigid slab, with imaginary modes and those under 50 cm⁻¹ raised to that, which understates the entropy of what is loosely bound.", "°C": [200, 300, 400], "rev-vdW-DF2_zero_point_change_on_adsorbing_eV": -0.02, "free_energy_of_adsorption_at_10_Pa_eV": {"rev-vdW-DF2": [-0.82, -0.56, -0.31], "r²SCAN+rVV10": [-1.18, -0.93, -0.67], "optB88-vdW": [-0.72, -0.46, -0.21], "RPBE": [0.15, 0.4, 0.66]}, "log10_rate_constant_per_s": {"rev-vdW-DF2": [-4.8, -1.0, 1.6], "r²SCAN+rVV10": [-8.7, -4.2, -1.2], "optB88-vdW": [-3.7, -0.1, 2.3], "RPBE": [5.5, 7.5, 8.8], "range": [14.2, 11.7, 10.0], "range_without_RPBE": [5.0, 4.1, 3.5]}}, "in_rev-vdW-DF2": {"bonded": "Cl to 1 Rh (×2); B to 3 Rh; H to 1 Rh", "bonds_to_the_slab_Å": {"Cl1–Rh(s)": [2.53], "B2–Rh(s)": [2.13, 2.16, 2.64], "H3–Rh(s)": [1.75], "Cl4–Rh(s)": [2.44]}, "own_bonds_Å": {"Cl1–B2": 1.86, "B2–H3": 1.34, "B2–Cl4": 1.88}, "bader_charge_e": -0.23, "bader_charges_e": {"Cl1": -0.58, "B2": 1.23, "H3": -0.34, "Cl4": -0.54}, "work_function_eV": {"clean": 5.15, "with_it": 5.13}, "d_band_centre_of_the_bonded_atoms_when_clean_eV": -1.68, "largest_move_of_a_slab_atom_Å": 0.12, "wavenumbers_cm-1": "55 87 100 148 177 258 385 554 613 708 1246 1692", "poses_and_their_eV_above_it_on_the_structures_mesh": [["Cl to 1 Rh (×2); B to 3 Rh; H to 1 Rh", 0.0], ["Cl to 1 Rh (×2); B to 3 Rh; H to 1 Rh", 0.1], ["Cl to 1 Rh (×2); B to 2 Rh; H to 1 Rh", 0.27]], "structure_Å": "Cl1 0.00 0.00 1.85; B2 1.12 1.44 1.51; H3 0.51 2.61 1.79; Cl4 2.71 1.39 2.51; Rh(s) 0.19 0.27 -0.66; Rh(s) 2.71 1.13 0.08; Rh(s) 0.50 2.88 0.06"}, "doubts": ["Some of these results are doubtful; see the notes after them."], "notes_on_the_results": {"doubts": ["In DFT 1 of its 5 starts didn't stay whole, and the lowest of those became BCl* + Cl* + H*, so this minimum may be a high and short-lived one, whose energy is no guide to how strongly the face binds it."]}, "run_times": ["a search for a fragment's poses with the learned potential PET-MAD (76 atoms): 780 s on 16 vCPUs (Intel Xeon).", "relaxations with a learned potential, and not DFT (76 atoms): 26 s on one shared H100.", "rev-vdW-DF2 relaxation of a slab, 6 runs (72 to 76 atoms): 34 to 239 s each on 16 vCPUs (AMD EPYC, Intel Xeon).", "rev-vdW-DF2 single point on a slab, with a search for lower electronic states, 3 runs (72 to 76 atoms): 25 to 458 s each on 16 vCPUs (AMD EPYC, Intel Xeon).", "r²SCAN+rVV10 single point on a slab, with a search for lower electronic states, 2 runs (72 to 76 atoms): 122 to 220 s each on 16 vCPUs (AMD EPYC).", "optB88-vdW single point on a slab, with a search for lower electronic states, 2 runs (72 to 76 atoms): 38 to 141 s each on 16 vCPUs (AMD EPYC, Intel Xeon).", "RPBE single point on a slab, with a search for lower electronic states, 2 runs (72 to 76 atoms): 29 to 43 s each on 16 vCPUs (AMD EPYC).", "rev-vdW-DF2 force constants of an adsorbate by finite differences in the DFT code (76 atoms): 752 s on 16 vCPUs (Intel Xeon)."]}